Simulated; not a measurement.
{"film": "amorphous In–Ga–Zn oxide (In:Ga:Zn = 1:2:1)", "defect": "one added H", "series": "Added H atoms in amorphous In–Ga–Zn oxide (In:Ga:Zn = 1:2:1), from site to site", "method": "Plane-wave PAW DFT in our DFT code, at the one k-point (¼, ¼, ¼) and at the film's own fixed lattice. r²SCAN found the structures, with the middle of a smooth cutoff at 330 eV in the searches and then at 540 eV. HSE06, DD-PBE0 and HISS are single points at those structures, at 510 eV. DD-PBE0 has 1/ε∞ = 0.287 of exact exchange, by the film's calculated ε∞, and HISS is a double range-separated hybrid. An even number of electrons was relaxed without spin, and then tested for a lower magnetic state in r²SCAN, but in the hybrids only at saddles with a narrow gap. \"HSE06, relaxed\" is no single point, but has each structure converged again in HSE06. At each charge DFT relaxed starting structures about the site, and for a full shell that stayed there a learned potential proposed more. The lowest form at the site was taken, which needn't be the lowest in the cell. Where hops were searched, it then settled, step by step, into any lower minimum that it reaches with its electrons kept, either over less than 0.2 eV or, if that minimum is no hop away, by a way no higher than its lowest hop. Values are for the settled form unless they say otherwise. H was searched throughout one sphere, of radius 3.5 Å about an O, so its forms lie at different places. At +1 it's a hydroxyl. At −1 it was searched as H⁻ on metal, and separately as a hydroxyl beside two electrons that metals trap within 4.2 Å of the H, and a level takes the lower of those in each method unless it says otherwise. That second search mostly began by drawing two metals together as the O between them made way. It had no learned potential, hops or settling, so how fast its form arises is unknown, and charge 0 wasn't started from it. A hop moves an O or H by over 1.5 Å to another site, or changes what an H is bonded to. It keeps any trapped electrons at every minimum and saddle on its way, and in r²SCAN has a barrier back of at least 0.15 eV. Its barrier is r²SCAN's highest saddle over the start, with no zero-point energy or correction for images. Where it has several, those within 0.1 eV of that one were tested too, and some lower ones, as where its prefactor is large. Its rate adds the waiting time over any of them that lengthens the wait by a quarter or more in some method. An untested one may still be the slowest. A rate is along that one way, and counts no time in any minimum but the start. A hop's end may fall further. A single hop may be undone, so these aren't the activation energies of diffusion. Climbing-image nudged elastic bands (NEBs) ran towards the likeliest neighbouring minima. A saddle was sought at each hump, and any that converged was relaxed down both sides, until saddles, or NEBs with no hump, joined the two ends, or a few rounds had run. The lowest hops found are given, with each sort of end in turn. Rates are from harmonic transition-state theory with quantum modes and no thermal expansion, times Skodje and Truhlar's tunnelling factor for a parabolic barrier. A prefactor is one saddle's rate divided by exp(−barrier/kT), so it includes the zero-point energy, which the barrier leaves out. Every method's rate has r²SCAN's prefactor, in which any other mode within 15 cm⁻¹ of zero counts as 15. The modes are the whole cell's, at the lower cutoff. Structures and charges are r²SCAN's. In, Ga and Zn count as bonded to O within 2.65, 2.35 and 2.5 Å, and to H within 2.45, 2.2 and 2.25. A bond to O is broken or made if it passes that by 0.15 Å on both sides. Coordinates are in Å from the O, the vacant site, the H or the middle of two H.", "film's_making": "The film is modelled by 8 cubic, periodic and stoichiometric cells of 171 atoms, with no surface and no hydrogen of their own. A learned potential cooled each from a melt, at 10 K/ps from 1,900 to 700 K, at no pressure. r²SCAN relaxed the cells to zero pressure, though a cube keeps a shear stress of about 1 GPa, and aged them: it put a vacancy (neutral, and +2) or a proton at each O, or a hydride beside each metal atom, relaxed, undid that and relaxed again, and kept any form that was over 0.04 eV lower with no O–O or metal–metal bond. A wider search can still find lower ones. A sputtered or ALD film isn't made so, and its structure may differ.", "known_errors": "At 34 sites r²SCAN's search was repeated with twice the effort and another seed. Of their 50 lowest barriers, 37 stayed within 0.05 eV. The rest moved by a median of 24%, and three several-fold, mostly as the defect began in another form. At the full cutoff and with opposite finite differences, 12 hops' r²SCAN prefactors moved by 0.08 of a decade (root mean square; 20%), but the harmonic approximation itself wasn't tested. Converged again in cells eight times as large, in r²SCAN at the lower cutoff, 61 barriers moved by 0.10 eV (root mean square; 12% of their mean), and most where the defect rearranges the film widely. Nine more had saddles whose filled level lay over r²SCAN's conduction edge or within 0.3 eV of it, and at least four of those ionised. Even with their electrons kept at the defect, the nine fell by 25% on average (17% in HSE06 at those structures), and two by over 75%. At the same structures, 31 r²SCAN barriers differed in VASP by 0.05 eV (root mean square; 6%). Against the RPA at the same structures, 36 barriers of defects with H were on average 12% lower in r²SCAN, and 7 to 8% in HSE06 and DD-PBE0, while HISS's scattered by 12%. For 24 of bare vacancies, the root mean square difference was 5% in HSE06 and DD-PBE0, 10% in r²SCAN and 14% in HISS. ", "lab_check": "We found no measurement of single hops in a film, or of H⁻'s, so only H⁺'s long-range diffusion was tested. For H⁺ in crystalline In₂O₃, HSE06's diffusivity at 450 °C was 6 times the measured one, within our bar of 30 times, but its activation energy was 44% (0.21 eV) too high, which misses our bar of 25%. In amorphous InGaZnO₄, HSE06's diffusivity (a geometric mean of eight cells) was off from four measured ones by a factor of 12 (from the logarithms' root mean square), within the bar of 30, being about 12 times too low at 100 °C and 19 times too high at 400. Its activation energy was 54% (0.44 eV) over the slope through those four, which misses the bar of 25%, and the other methods' were 46 to 68% over. The search was widened after the first comparison, in which HSE06 had a factor of 14 and 61%. The four are from one study, by way of a later paper's figure, of films rich in H whose ratio we took to be 1:1:1, and don't lie on one line: deuterium's slope up to 200 °C is 0.89 eV, and H's from 300 °C is 1.29. In crystalline ZnO, where we set no bar as measured slopes disagree, HSE06's diffusivity at 300 °C was about 85 times two measured ones, which traps may lower. Models of films' anneals and transistors' drift that were built on like calculations have missed their tests against measurements.", "cell": {"atoms": "In18 Ga36 Zn18 O99", "side_Å": 12.97, "film's_density_g/cm³": 5.66}, "site": "cell 4, site 81, an O that was chosen at random, apart from its cell's others", "charges": [{"charge": "+1", "start": {"hydrogen_is": "a hydroxyl", "hydrogen": [{"nearest_O_Å": 0.977, "next_O_Å": 2.11, "between_those_O_Å": 3.0, "nearest_O's_metals": "Ga at 1.87 Å (4 O), In at 2.21 Å (6 O), Zn at 2.30 Å (5 O)", "Bader_charge_e": 0.62}]}, "search": "18 relaxations at neighbouring places, 39 NEBs and 48 saddles", "hops": [{"hop": "the proton moves to another O", "saddles_on_the_way": 1, "H_moves_Å": [3.06], "film's_change": {"furthest_move": "O by 0.40 Å"}, "saddle": {"its_unstable_mode_moves_most": "H", "hydrogen": [{"nearest_O_Å": 1.107, "next_O_Å": 1.33, "between_those_O_Å": 2.43, "nearest_O's_metals": "Ga at 1.80 Å (4 O), In at 2.10 Å (6 O)", "Bader_charge_e": 0.62}], "atoms_within_3.5_Å_of_the_moving_H_xyz": "H 0.00 0.00 0.00; O -0.62 0.12 0.91; O 0.91 -0.16 -0.96; Zn 0.79 -1.92 -0.01; Ga 0.13 1.53 1.75; Ga 0.68 1.47 -1.73; O -1.16 1.72 -1.90; In -1.80 -1.30 1.93; O -1.01 -2.73 0.45; O 1.97 1.48 1.69; O 1.08 3.03 -0.75; O 1.75 -2.30 1.66; O -1.10 2.88 1.27", "imaginary_wavenumber_cm⁻¹": 239}, "end": {"hydrogen_is": "a hydroxyl", "hydrogen": [{"nearest_O_Å": 0.976, "next_O_Å": 2.07, "between_those_O_Å": 2.97, "nearest_O's_metals": "Ga at 1.89 Å (4 O), Ga at 2.15 Å (5 O), Zn at 2.48 Å (5 O)", "Bader_charge_e": 0.6}]}, "end_over_the_start_eV": {"r²SCAN": -0.41, "HSE06": -0.47, "DD-PBE0": -0.49, "HISS": -0.57, "HSE06, relaxed": -0.47}, "barrier_eV": {"r²SCAN": 0.39, "HSE06": 0.34, "DD-PBE0": 0.34, "HISS": 0.3, "HSE06, relaxed": 0.34}, "barrier's_range_across_methods": {"eV": 0.09, "percent_of_their_mean": 27}, "zero-point_change_eV": -0.08, "rates": {"100 °C": {"prefactor_THz": 110.0, "log10_of_the_rate_per_second": {"r²SCAN": 8.8, "HSE06": 9.4, "DD-PBE0": 9.5, "HISS": 10.0, "HSE06, relaxed": 9.4}, "range_in_decades": 1.3, "H's_rate_over_D's": 2.4}, "250 °C": {"prefactor_THz": 55.0, "log10_of_the_rate_per_second": {"r²SCAN": 10.0, "HSE06": 10.4, "DD-PBE0": 10.5, "HISS": 10.9, "HSE06, relaxed": 10.4}, "range_in_decades": 0.9, "H's_rate_over_D's": 1.9}, "400 °C": {"prefactor_THz": 37.0, "log10_of_the_rate_per_second": {"r²SCAN": 10.6, "HSE06": 11.0, "DD-PBE0": 11.0, "HISS": 11.3, "HSE06, relaxed": 11.0}, "range_in_decades": 0.7, "H's_rate_over_D's": 1.6}}}, {"hop": "the proton moves to another O", "saddles_on_the_way": 1, "H_moves_Å": [1.88], "film's_change": {"furthest_move": "O by 0.71 Å", "move_over_0.5_Å": "5 O and 1 Zn", "bonds_broken": "1 In–O, 2 Ga–O and 1 Zn–O", "bonds_made": "1 Ga–O"}, "saddle": {"its_unstable_mode_moves_most": "H", "hydrogen": [{"nearest_O_Å": 1.205, "next_O_Å": 1.29, "between_those_O_Å": 2.41, "nearest_O's_metals": "Ga at 1.82 Å (4 O), Zn at 2.16 Å (5 O), In at 2.25 Å (6 O)", "Bader_charge_e": 0.62}], "atoms_within_3.5_Å_of_the_moving_H_xyz": "H 0.00 0.00 0.00; O 1.15 0.03 0.36; O -1.20 -0.45 0.13; In 0.06 -1.56 1.53; Ga 1.89 1.49 1.16; O 0.87 -2.65 -0.18; Zn 2.57 -1.38 -0.45; O -2.05 2.04 -0.63; In -2.47 1.20 1.18; O 0.73 1.72 -2.34; O -1.06 0.82 2.68; O 0.76 2.91 0.71; In -2.49 -1.61 -1.05; In -0.30 3.11 -1.14", "imaginary_wavenumber_cm⁻¹": 1177}, "end": {"hydrogen_is": "a hydroxyl", "hydrogen": [{"nearest_O_Å": 0.969, "next_O_Å": 2.25, "between_those_O_Å": 2.67, "nearest_O's_metals": "In at 2.19 Å (6 O), In at 2.20 Å (5 O), In at 2.41 Å (6 O)", "Bader_charge_e": 0.6}]}, "end_over_the_start_eV": {"r²SCAN": -0.44, "HSE06": -0.49, "DD-PBE0": -0.52, "HISS": -0.64, "HSE06, relaxed": -0.49}, "barrier_eV": {"r²SCAN": 0.52, "HSE06": 0.52, "DD-PBE0": 0.54, "HISS": 0.58, "HSE06, relaxed": 0.53}, "barrier's_range_across_methods": {"eV": 0.06, "percent_of_their_mean": 11}, "zero-point_change_eV": -0.14, "rates": {"100 °C": {"prefactor_THz": 1900.0, "log10_of_the_rate_per_second": {"r²SCAN": 8.3, "HSE06": 8.2, "DD-PBE0": 7.9, "HISS": 7.5, "HSE06, relaxed": 8.2}, "range_in_decades": 0.8, "H's_rate_over_D's": 6.5}, "250 °C": {"prefactor_THz": 390.0, "log10_of_the_rate_per_second": {"r²SCAN": 9.6, "HSE06": 9.6, "DD-PBE0": 9.4, "HISS": 9.0, "HSE06, relaxed": 9.5}, "range_in_decades": 0.6, "H's_rate_over_D's": 3.4}, "400 °C": {"prefactor_THz": 190.0, "log10_of_the_rate_per_second": {"r²SCAN": 10.4, "HSE06": 10.4, "DD-PBE0": 10.2, "HISS": 10.0, "HSE06, relaxed": 10.3}, "range_in_decades": 0.4, "H's_rate_over_D's": 2.6}}}, {"hop": "the proton moves to another O", "saddles_on_the_way": 2, "at_the_highest": "H turns on its O", "H_moves_Å": [4.5], "film's_change": {"furthest_move": "Ga by 0.36 Å", "bonds_broken": "1 Ga–O"}, "saddle": {"its_unstable_mode_moves_most": "H", "hydrogen": [{"nearest_O_Å": 0.973, "next_O_Å": 2.2, "between_those_O_Å": 2.81, "nearest_O's_metals": "Ga at 1.84 Å (4 O), In at 2.17 Å (6 O)", "Bader_charge_e": 0.58}], "atoms_within_3.5_Å_of_the_moving_H_xyz": "H 0.00 0.00 0.00; O -0.88 0.39 0.16; Zn 0.22 -1.71 -1.09; Ga -0.31 1.97 0.89; O 0.82 0.00 -2.04; O 1.19 -1.91 0.66; O 1.51 1.80 0.78; In -2.29 -1.00 1.05; O -1.54 -2.39 -0.50; Ga 0.23 1.65 -2.59; O -1.06 -0.99 2.84; Zn 0.27 -2.25 2.24; Ga 2.71 0.99 1.95", "imaginary_wavenumber_cm⁻¹": 333}, "end": {"hydrogen_is": "a hydroxyl", "hydrogen": [{"nearest_O_Å": 0.978, "next_O_Å": 1.86, "between_those_O_Å": 2.77, "nearest_O's_metals": "Zn at 1.94 Å (4 O), Ga at 1.95 Å (5 O), Zn at 2.26 Å (5 O)", "Bader_charge_e": 0.6}]}, "end_over_the_start_eV": {"r²SCAN": -0.11, "HSE06": -0.16, "DD-PBE0": -0.18, "HISS": -0.25, "HSE06, relaxed": -0.16}, "barrier_eV": {"r²SCAN": 0.56, "HSE06": 0.6, "DD-PBE0": 0.61, "HISS": 0.63, "HSE06, relaxed": 0.61}, "barrier's_range_across_methods": {"eV": 0.07, "percent_of_their_mean": 11}, "zero-point_change_eV": -0.02, "other_saddles_that_slow_it": [{"over_r²SCAN's_highest_eV": {"r²SCAN": 0.0, "HSE06": -0.01, "DD-PBE0": 0.0, "HISS": 0.03}, "imaginary_wavenumber_cm⁻¹": 779, "zero-point_change_eV": -0.12, "prefactor_THz": {"100 °C": 90.0, "250 °C": 32.0, "400 °C": 18.0}}], "rates": {"100 °C": {"prefactor_THz": 6.4, "log10_of_the_rate_per_second": {"r²SCAN": 5.2, "HSE06": 4.6, "DD-PBE0": 4.6, "HISS": 4.3, "HSE06, relaxed": 4.6}, "range_in_decades": 0.9, "H's_rate_over_D's": 1.4}, "250 °C": {"prefactor_THz": 6.2, "log10_of_the_rate_per_second": {"r²SCAN": 7.3, "HSE06": 6.9, "DD-PBE0": 6.9, "HISS": 6.6, "HSE06, relaxed": 6.9}, "range_in_decades": 0.7, "H's_rate_over_D's": 1.5}, "400 °C": {"prefactor_THz": 6.1, "log10_of_the_rate_per_second": {"r²SCAN": 8.5, "HSE06": 8.2, "DD-PBE0": 8.1, "HISS": 7.9, "HSE06, relaxed": 8.1}, "range_in_decades": 0.6, "H's_rate_over_D's": 1.5}}, "notes": ["Its rates, and H's over D's (in r²SCAN), count the other saddle given too, while the barrier and the prefactor beside them are those of r²SCAN's highest alone. A height over it is from single points at both saddles, as the search left them, with spin tested only at a narrow gap. Relaxed HSE06 takes HSE06's."]}]}, {"charge": "−1", "start": {"hydrogen_is": "H on metal", "hydrogen": [{"nearest_O_Å": 2.513, "its_metals": "In at 1.75 Å (5 O)", "Bader_charge_e": -0.41}]}, "search": "22 relaxations at neighbouring places, 24 NEBs and 31 saddles", "ionising": "It can give electrons to the conduction band, as it becomes a hydroxyl. In r²SCAN the lowest such way found has its top 2.03 eV over the start. That is only an upper bound, and has no rate, since the band lies well over its true edge at this k-point.", "hops": [{"hop": "H moves among the metals", "saddles_on_the_way": 1, "H_moves_Å": [2.69], "film's_change": {"furthest_move": "O by 1.12 Å", "move_over_0.5_Å": "2 O", "bonds_broken": "2 In–O and 1 Ga–O"}, "saddle": {"its_unstable_mode_moves_most": "H", "hydrogen": [{"nearest_O_Å": 2.155, "its_metals": "In at 1.65 Å (4 O), Ga at 1.76 Å (4 O)", "Bader_charge_e": -0.36}], "atoms_within_3.5_Å_of_the_moving_H_xyz": "H 0.00 0.00 0.00; In 0.72 -1.04 1.05; Ga -1.11 0.33 -1.33; O -1.23 1.77 0.02; O 0.00 -1.07 -2.08; O 1.67 1.06 1.38; O -2.16 -1.07 -0.71; Ga 0.44 2.49 0.51; O 1.13 2.11 -1.26; O 0.08 -3.08 0.56; Ga 1.77 -1.27 -2.48; In -0.99 -2.84 -1.38; O -1.40 1.50 -2.68; O 0.27 -1.52 3.04; O 2.74 -1.56 1.35; O 2.96 -0.04 -1.76", "imaginary_wavenumber_cm⁻¹": 345}, "end": {"hydrogen_is": "H on metal", "hydrogen": [{"nearest_O_Å": 2.222, "its_metals": "In at 1.73 Å (5 O), Ga at 1.85 Å (4 O)", "Bader_charge_e": -0.39}]}, "end_over_the_start_eV": {"r²SCAN": 0.57, "HSE06": 0.52, "DD-PBE0": 0.52, "HISS": 0.48, "HSE06, relaxed": 0.51}, "barrier_eV": {"r²SCAN": 0.84, "HSE06": 0.78, "DD-PBE0": 0.78, "HISS": 0.72, "HSE06, relaxed": 0.77}, "barrier's_range_across_methods": {"eV": 0.11, "percent_of_their_mean": 14}, "zero-point_change_eV": 0.03, "rates": {"100 °C": {"prefactor_THz": 9.0, "log10_of_the_rate_per_second": {"r²SCAN": 1.7, "HSE06": 2.4, "DD-PBE0": 2.5, "HISS": 3.2, "HSE06, relaxed": 2.5}, "range_in_decades": 1.5, "H's_rate_over_D's": 1.1}, "250 °C": {"prefactor_THz": 13.0, "log10_of_the_rate_per_second": {"r²SCAN": 5.0, "HSE06": 5.6, "DD-PBE0": 5.6, "HISS": 6.1, "HSE06, relaxed": 5.7}, "range_in_decades": 1.1, "H's_rate_over_D's": 1.1}, "400 °C": {"prefactor_THz": 15.0, "log10_of_the_rate_per_second": {"r²SCAN": 6.9, "HSE06": 7.3, "DD-PBE0": 7.4, "HISS": 7.8, "HSE06, relaxed": 7.4}, "range_in_decades": 0.8, "H's_rate_over_D's": 1.2}}}, {"hop": "from H on metal to a hydroxyl", "saddles_on_the_way": 1, "H_moves_Å": [2.06], "film's_change": {"furthest_move": "O by 0.86 Å", "move_over_0.5_Å": "2 O, 1 Ga and 1 Zn", "bonds_broken": "3 In–O, 2 Ga–O and 1 Zn–O", "bonds_made": "1 Ga–O and 1 Zn–O"}, "saddle": {"its_unstable_mode_moves_most": "H", "hydrogen": [{"nearest_O_Å": 1.324, "next_O_Å": 2.6, "between_those_O_Å": 3.06, "nearest_O's_metals": "Ga at 1.97 Å (4 O), Ga at 1.98 Å (5 O), Zn at 2.01 Å (4 O)", "its_metals": "In at 1.89 Å (5 O)", "Bader_charge_e": 0.1}], "atoms_within_3.5_Å_of_the_moving_H_xyz": "H 0.00 0.00 0.00; O -0.40 1.09 -0.64; In 1.24 -1.40 0.19; Ga -0.40 -0.12 -2.19; Ga 1.28 2.10 -0.37; O 2.45 0.74 0.43; O -1.49 -1.51 -1.64; Zn -2.18 1.55 0.14; O -2.75 -0.25 0.76; O 0.92 -1.43 -2.43; Ga -2.49 -1.82 -0.12; O 1.06 -2.02 2.30; O 1.07 2.71 1.44; O 1.91 1.73 -2.16", "imaginary_wavenumber_cm⁻¹": 1072}, "end": {"hydrogen_is": "a hydroxyl", "hydrogen": [{"nearest_O_Å": 0.967, "next_O_Å": 2.52, "between_those_O_Å": 3.16, "nearest_O's_metals": "Zn at 1.99 Å (4 O), Ga at 2.02 Å (4 O)", "Bader_charge_e": 0.55}], "trapped_electrons": {"of_the_highest_filled_level": "In with 4 O has 28% (and gains 0.88 e), Ga with 4 O has 8% (and gains 0.17 e)", "closest_of_those_metals": "In–Ga at 2.73 Å, against 3.03 in the perfect film"}}, "end_over_the_start_eV": {"r²SCAN": 0.18, "HSE06": 0.06, "DD-PBE0": 0.07, "HISS": 0.12, "HSE06, relaxed": 0.06}, "barrier_eV": {"r²SCAN": 0.86, "HSE06": 0.87, "DD-PBE0": 0.92, "HISS": 1.03, "HSE06, relaxed": 0.86}, "barrier's_range_across_methods": {"eV": 0.17, "percent_of_their_mean": 19}, "zero-point_change_eV": -0.07, "rates": {"100 °C": {"prefactor_THz": 670.0, "log10_of_the_rate_per_second": {"HSE06": 3.1, "DD-PBE0": 2.4, "HISS": 1.0, "HSE06, relaxed": 3.3}, "range_in_decades": 2.3, "H's_rate_over_D's": 2.8}, "250 °C": {"prefactor_THz": 320.0, "log10_of_the_rate_per_second": {"HSE06": 6.1, "DD-PBE0": 5.7, "HISS": 4.6, "HSE06, relaxed": 6.3}, "range_in_decades": 1.7, "H's_rate_over_D's": 1.9}, "400 °C": {"prefactor_THz": 230.0, "log10_of_the_rate_per_second": {"HSE06": 7.9, "DD-PBE0": 7.5, "HISS": 6.7, "HSE06, relaxed": 8.0}, "range_in_decades": 1.3, "H's_rate_over_D's": 1.7}}, "notes": ["At the saddle, in r²SCAN, the highest filled level lies over the conduction edge or within 0.3 eV of it, so in a larger cell the band may take its electrons.", "At the end, in r²SCAN, the highest filled level lies over the conduction edge or within 0.3 eV of it, so in a larger cell the band may take its electrons."]}]}], "note_on_the_runs": "A run of rough relaxations has up to four, with the time of all and the steps of the longest.", "run_times": ["rough r²SCAN relaxations of a search, in our DFT code, 11 runs (172 atoms): 143 to 463 s each on 8 vCPUs (AMD EPYC, Intel Xeon).", "rough r²SCAN bands, with their saddles and descents, in our DFT code, 63 runs (172 atoms): 99 to 3,016 s each on 8 vCPUs (AMD EPYC, Intel Xeon).", "r²SCAN saddle search and single point, in our DFT code, 6 runs (172 atoms): 286 to 509 s each on 8 vCPUs (AMD EPYC).", "single points in HSE06, DD-PBE0, HISS, with the search for lower states, in our DFT code, 10 runs (172 atoms): 40 to 95 s each on one H200.", "HSE06 saddle search and single point, in our DFT code, 5 runs (172 atoms): 27 to 39 s each on one H200.", "r²SCAN relaxation and single point, in our DFT code, 5 runs (172 atoms): 200 to 276 s each on 8 vCPUs (AMD EPYC, Intel Xeon).", "HSE06 relaxation and single point, in our DFT code, 5 runs (172 atoms): 24 to 36 s each on one H200.", "the whole cell's rough r²SCAN force constants, by finite differences, in our DFT code, 7 runs (172 atoms): 173 to 212 s each on one H200.", "the whole cell's rough r²SCAN force constants, by finite differences, in our DFT code (172 atoms): 215 s on one H100.", "single points in r²SCAN, HSE06, DD-PBE0, HISS, with the search for lower states, in our DFT code, 2 runs (172 atoms): 46 to 68 s each on one H100."]}